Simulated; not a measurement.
{"formula": "SrNH", "space_group": "Pnma", "property": "point defect", "of": {"defect": "Si on N's site"}, "method": {"name": "HSE06 supercell at one k-point, with the atoms held where r²SCAN left them after a search in PBEsol, and corrected for its size", "program": "VASP 6.6.1, with our DFT code for the band gap and the permittivities, and pydefect 0.10.1 for the correction"}, "notes": ["Charges from +3 to −1 were calculated, in a supercell of 72 atoms whose images lie 10.2 Å apart. There, at one mean-value k-point, away from Γ, VASP relaxed 19 defect structures with PBEsol, and then, with r²SCAN, the best at each charge that the defect held. A relaxation stops, often at its first step in the second functional, once it is predicted to gain under 4 meV more in the first or 8 meV in the second, and that gain is counted. One that runs out of steps may have up to 50 meV left. The size correction (after Kumagai and Oba) uses a static permittivity of 18 to 45 by axis.", "The remaining notes are on the crystal's structure and ground state.", "The gap in r²SCAN is typically 20 to 30% too narrow, by our tests."], "caution": "Some of these results are doubtful; see the notes after them.", "values": {"host_band_gap_eV": 3.17, "stable_charges": [3, 1, -1], "further_charges_may_be_stable": true, "transition_levels": [{"charges": "+3/+1", "above_valence_band_eV": 1.71, "below_conduction_band_eV": 1.46}, {"charges": "+1/-1", "above_valence_band_eV": 1.72, "below_conduction_band_eV": 1.45}]}, "structure": {"cell": {"a": 7.535, "b": 3.945, "c": 5.6}, "sites": [["Sr", "4c", 0.1472, 0.25, 0.1918], ["N", "4c", 0.1156, 0.25, 0.7371], ["H", "4c", 0.018, 0.25, 0.6084]], "relaxed_in": "r²SCAN", "starting_structure": "a calculated one from the Materials Project"}, "ground_state": {"method": "r²SCAN", "program": "our DFT code", "energy_above_hull_meV_per_atom": 0, "magnetic_order": "none"}, "notes_on_the_results": {"notes": ["VASP then ran HSE06 on five of the defect's structures and on the perfect cell, with the atoms held. Those are the states that were stable in r²SCAN or might become so, and the hybrid hasn't tested any other charge. The valence-band top is the perfect cell's highest level, moved by r²SCAN's step from its k-point to the true top, and the gap of 3.2 eV is HSE06's by our DFT code.", "As the Fermi level rises through the gap, the defect's charge goes from +3 to +1, then −1. (+3/+1) lies 1.71 eV above the valence-band top and 1.46 eV below the conduction-band bottom. It takes more than one electron at once (negative U), and there the charge +2 lies 0.36 eV higher. (+1/−1) lies 1.72 eV above the valence-band top and 1.45 eV below the conduction-band bottom. It takes more than one electron at once (negative U), and there the charge 0 lies 0.18 eV higher.", "Counting from the valence-band top, the study from r²SCAN's energies, in the same gap, has (+3/+1) at 1.65 eV; (+1/−1) at 1.67 eV.", "At a charge of −1, it has 1 H at 1.52 Å, where N had 1 H at 1.03 Å, and one H atom has moved 0.7 Å away from the defect's site. At a charge of +1, it has 1 H at 1.52 Å, where N had 1 H at 1.03 Å, and lies 0.5 Å off the site, and one N atom has moved 1.4 Å towards the defect's site. At a charge of +3, it has 1 H at 1.56 Å and 2 N at 1.79 Å, where N had 1 H at 1.03 Å, and lies 1.1 Å off the site, and one H atom has moved 2.0 Å towards the defect's site.", "No charge more positive than +3 was calculated, though it may reach one, so a level may be missing. Only the nearest neighbours are listed, so longer bonds may be left out.", "HSE06 often makes so wide a gap too narrow, by a few tenths of an eV or, in the widest, by over 2 eV, so levels may lie further from one edge or both than is given, and one just inside the true gap may be missed.", "The remaining notes are on the crystal's structure and ground state.", "Learned potentials relaxed some other structures of this formula and put them higher, and DFT didn't calculate them, so one may still be lower."], "on_the_method": {"known_error": "Only two deep acceptors' levels were checked, which were 0.06 and 0.13 eV deeper than measured."}}, "run_times": {"this_property": ["Our DFT code, r²SCAN single point (12 atoms, 48 k-points): 6 s on 4 vCPUs (Intel Xeon).", "Our DFT code, HSE06 single point with band energies (12 atoms, 64 k-points, bands at 1 k-point): 32 s on 16 vCPUs (AMD EPYC).", "Our DFT code, r²SCAN single point with band energies (12 atoms, 108 k-points, bands at 4 k-points): 8 s on 4 vCPUs (Intel Xeon).", "Our DFT code, r²SCAN DFPT Γ-point phonons, permittivity and Born charges with their ground state (12 atoms, 96 k-points, further k-points of its own for the field's response): 24 s on 16 vCPUs (AMD EPYC).", "pydefect, finite-size charge corrections, 27 runs: 2 to 5 s each on 4 vCPUs, summing to 64 s.", "Its runs, timed or not, include those on the perfect crystal, and the semilocal search for the defect's structures."]}}